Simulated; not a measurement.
{"formula": "AgCu2SbSe4", "space_group": "I-42m", "property": "shifts of the vibrations at Γ with pressure", "method": {"name": "harmonic modes at Γ, from force constants by perturbation theory in r²SCAN, in cells with 2% less and more volume, with the shape and atoms relaxed", "program": "The DFT code, with our own scripts for the modes and their slopes", "known_error": "In our only test on a metal, Sb, the slope was nearly twice the measured one, while in 14 insulators without moments, half of 62 measured slopes, all under 10 cm⁻¹ per GPa, were met within 0.4."}, "notes": ["A Grüneisen parameter is −d ln ν/d ln V, and a slope is that times the frequency over the bulk modulus, both at zero pressure and 0 K.", "Under 50 cm⁻¹ neither a Grüneisen parameter nor a slope counts as a value, since a small error in the forces can change them much.", "In our tests, two codes' Grüneisen parameters differed by up to 0.15 for lines above 170 cm⁻¹, and mostly by up to 0.4 for those from 90 to 150, and none under 90 was compared. For a line near 90 cm⁻¹ that pressure softens fast, they were −5.9 and −4.4.", "In our tests on 20 non-magnetic metals in r²SCAN, 1.5 times the k-points along each axis changed the highest line's Grüneisen parameter by 3% or less in 18, and by 10 and 14% in the other two.", "The k-points can move a metal's low modes far: in our tests a denser mesh raised one by half in one metal, and made a large imaginary one real in another.", "The values leave out spin–orbit coupling.", "The remaining notes are on the crystal's structure and ground state.", "r²SCAN puts Cu's and Ag's filled d levels too high, so such a compound's gap is typically 0.6 to 1.1 eV too narrow, and can close."], "caution": "Some of these results are doubtful; see the notes after them.", "values": {"highest_mode_slope_cm-1_per_GPa": 5.4, "highest_mode_gruneisen_parameter": 1.5, "least_gruneisen_parameter_of_modes_from_50_cm-1": -0.9, "modes": [{"frequency_cm-1": 31, "symmetry": "E", "allowed_in": "Raman and infrared", "gruneisen_parameter": null, "slope_cm-1_per_GPa": null, "kinetic_energy_and_motion": "Ag 42%, Se 33%, Cu 25%"}, {"frequency_cm-1": 60, "symmetry": "B1", "allowed_in": "Raman", "gruneisen_parameter": -0.9, "slope_cm-1_per_GPa": -0.9, "kinetic_energy_and_motion": "Cu 76%, Se 24%"}, {"frequency_cm-1": 63, "symmetry": "B2", "allowed_in": "Raman and infrared", "gruneisen_parameter": 0.8, "slope_cm-1_per_GPa": 0.9, "kinetic_energy_and_motion": "Ag 60%, Sb 21%, Se 19%"}, {"frequency_cm-1": 70, "symmetry": "E", "allowed_in": "Raman and infrared", "gruneisen_parameter": -0.8, "slope_cm-1_per_GPa": -1.0, "kinetic_energy_and_motion": "Se 36%, Sb 34%, Cu 26%"}, {"frequency_cm-1": 123, "symmetry": "E", "allowed_in": "Raman and infrared", "gruneisen_parameter": 2.4, "slope_cm-1_per_GPa": 4.9, "kinetic_energy_and_motion": "Cu 45%, Ag 31%, Se 22%"}, {"frequency_cm-1": 134, "symmetry": "B2", "allowed_in": "Raman and infrared", "gruneisen_parameter": 1.8, "slope_cm-1_per_GPa": 4.1, "kinetic_energy_and_motion": "Cu 67%; stretches Cu–Se"}, {"frequency_cm-1": 155, "symmetry": "A1", "allowed_in": "Raman", "gruneisen_parameter": 1.6, "slope_cm-1_per_GPa": 4.2, "kinetic_energy_and_motion": "Se 100%"}, {"frequency_cm-1": 155, "symmetry": "B2", "allowed_in": "Raman and infrared", "gruneisen_parameter": 2.0, "slope_cm-1_per_GPa": 5.3, "kinetic_energy_and_motion": "Se 67%, Ag 16%"}, {"frequency_cm-1": 163, "symmetry": "E", "allowed_in": "Raman and infrared", "gruneisen_parameter": 2.8, "slope_cm-1_per_GPa": 7.7, "kinetic_energy_and_motion": "Se 52%, Cu 41%; stretches Cu–Se"}, {"frequency_cm-1": 168, "symmetry": "A2", "allowed_in": "neither Raman nor infrared", "gruneisen_parameter": 1.9, "slope_cm-1_per_GPa": 5.4, "kinetic_energy_and_motion": "Se 100%; stretches Cu–Se"}, {"frequency_cm-1": 171, "symmetry": "A1", "allowed_in": "Raman", "gruneisen_parameter": 1.54, "slope_cm-1_per_GPa": 4.4, "kinetic_energy_and_motion": "Se 100%; stretches Sb–Se"}, {"frequency_cm-1": 180, "symmetry": "E", "allowed_in": "Raman and infrared", "gruneisen_parameter": 2.91, "slope_cm-1_per_GPa": 8.8, "kinetic_energy_and_motion": "Se 55%, Cu 43%; stretches Cu–Se"}, {"frequency_cm-1": 189, "symmetry": "B1", "allowed_in": "Raman", "gruneisen_parameter": 2.34, "slope_cm-1_per_GPa": 7.4, "kinetic_energy_and_motion": "Se 76%, Cu 24%; stretches Cu–Se"}, {"frequency_cm-1": 209, "symmetry": "E", "allowed_in": "Raman and infrared", "gruneisen_parameter": 1.38, "slope_cm-1_per_GPa": 4.8, "kinetic_energy_and_motion": "Se 56%, Sb 44%; stretches Sb–Se"}, {"frequency_cm-1": 217, "symmetry": "B2", "allowed_in": "Raman and infrared", "gruneisen_parameter": 1.5, "slope_cm-1_per_GPa": 5.4, "kinetic_energy_and_motion": "Se 53%, Sb 47%; stretches Sb–Se"}], "bulk_modulus_GPa": 60, "percent_change_of_axes_for_1_percent_of_volume": {"a": 0.33, "c": 0.35}}, "structure": {"cell": {"a": 5.849, "c": 11.297}, "sites": [["Ag", "2a", 0, 0, 0], ["Cu", "4d", 0, 0.5, 0.25], ["Sb", "2b", 0, 0, 0.5], ["Se", "8i", 0.245, 0.245, 0.3594]], "relaxed_in": "r²SCAN", "starting_structure": "a calculated one from the Alexandria database"}, "ground_state": {"method": "r²SCAN", "program": "dft", "energy_above_hull_meV_per_atom": 15, "magnetic_order": "none"}, "notes_on_the_results": {"notes": ["If it's really a metal, free electrons largely hide the infrared lines.", "A separate calculation of its harmonic spectrum, by frozen waves, found no imaginary mode at its own wavevectors."]}, "run_times": {"this_property": ["r²SCAN relaxation in a fixed cell, 5 runs (8 atoms, 432 k-points): from 11 s (1 step) to 18 s (3 steps) on 16 vCPUs (AMD EPYC), summing to 69 s.", "r²SCAN DFPT Γ-point phonons with their ground state, 3 runs (8 atoms, 432 k-points): 15 to 17 min each on 16 vCPUs (AMD EPYC), summing to 48 min.", "Together these used 13 vCPU-hours."]}}